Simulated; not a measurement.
{"property": "core-level binding energies and their shifts (XPS)", "surface": "hydroxylated rutile SnO₂(110), with 4.7 terminal OH and 4.7 bridging OH per nm²", "species": "What this step leaves on the surface.", "step": "First ligand exchange, on hydroxylated rutile SnO₂(110), with 4.7 terminal OH and 4.7 bridging OH per nm²: InMe₃ binds at O–H and loses Me as CH₄", "equation": "O–H* + InMe₃ → O–InMe₂* + CH₄", "notation": "A star marks what is bound to the surface. Me is methyl.", "molecules": ["InMe₃, trimethylindium (TMIn)", "CH₄, methane"], "structure_from": "r²SCAN+rVV10 in our DFT code relaxed it, after a search with a learned potential. In that functional the step's energy is -2.23 eV, where a negative one is downhill. That doesn't show that the step occurs, and the product may have lower forms.", "series": ["Core levels after a step on several surfaces: InMe₃ binds at X–H and loses Me as CH₄, changing the surface", "Core levels after a step on hydroxylated rutile SnO₂(110), with 4.7 terminal OH and 4.7 bridging OH per nm²: MMe₃ binds at O–H and loses Me as CH₄, changing the central atom M"], "slab": "The slab was cut from the bulk crystal, with 4 trilayers, of which the lowest 2 are held. Water was split on it, at places that were sought with the learned potential PET-MAD and ranked in r²SCAN+rVV10. Its back has the same ending, which is held too. Here its cell has 108 O, 48 Sn, 29 H, In and 2 C in all, on 1.29 nm², which makes 0.78 of the added species per nm². Binding on this face changes with the number of layers. On the bare slab, split water is bound about 0.1 eV (6%) more weakly than with five or six.", "definition": "A binding energy is the energy that takes one electron out of that atom's core shell, with the other electrons relaxed and the nuclei held, as in the main line of an X-ray photoelectron spectrum (XPS). It counts from the clean face's vacuum level, with the substrate's own lines held where they are on the clean face, as spectra are aligned in practice. A measured spectrum counts from the sample's Fermi level, and so lies several eV lower, so it's the distances between the lines here, the substrate's included, that compare with one. A shift is this line less the other, so that a positive one is a higher binding energy. Its initial-state part is the change in the depth of the shell's Kohn–Sham level without a hole, and its final-state part is the rest, which is negative where the hole is better screened. Satellites, multiplets and vibrations are left out.", "method": "Plane-wave PAW DFT in VASP 6.6.1, in r²SCAN, HSE06 and PBEsol, all on that one structure, with a cutoff of 450 eV, real-space projectors, Gaussian smearing of 0.05 eV, the Γ point, and the Coulomb kernel cut off across the vacuum. The PAW files are O, Sn_d, H, In_d and C. Each energy is the difference of two self-consistent total energies, with and without the hole (ΔSCF). The hole is spherical and has no spin, and the rest of the core is frozen. The runs have no spin. The electron leaves the slab. Our own classical correction turns the thin slab, with a hole in every cell, into a thick solid with one hole. It treats the hole as a charge in a layered dielectric (after Komsa and Pasquarello, Phys. Rev. Lett. 110, 095505, 2013), whose permittivity is the slab's own answer to a field in r²SCAN. With a hole the bands' fillings are held, with few or no empty bands, so VASP's warnings of too few bands and of their order are expected. The energy is minimised until a step gains under 3 meV, or for at most 16 steps (twice, if those still gain over 30), in PBEsol from the ground state's orbitals, and then in each other functional from the last one's. That aims at the state which grows out of the ground state, though where the hole pulls an empty level down, electrons can drift into it. Charges are Bader's, from critic2, and count the hole's own. They're only a rough guide to a shift, since a hole makes its atom's basin swell, and the border between two atoms of one element moves easily. So a species' gain of Bader electrons overstates what the hole draws from the slab, most of all where its atom is bonded to the surface. A bond here is a distance within about 0.4 Å of the sum of two covalent radii.", "scale": "The calculation gives only differences, so each functional is made to match one measured line of each element, which no shift depends on: In 3d5/2 at 443.9 eV from the Fermi level in indium (as given by the X-Ray Data Booklet), with HSE06 made to match r²SCAN on InMe3 gas instead; C 1s at 290.84 eV in CH4 gas (as given by Wang and Chong, 2025); O 1s at 539.9 eV in H2O gas (as given by Ozaki et al., 2016); Sn 3d5/2 at 484.9 eV from the Fermi level in white tin (as given by the X-Ray Data Booklet), with HSE06 made to match r²SCAN on SnMe4 gas instead. ", "known_errors": "Our lab check was on OH, water and small molecules on oxides, half of them on TiO₂. r²SCAN missed 14 measured shifts between two lines of one element in one sample by 0.30 eV on average, or 11% of their mean size (HSE06 by 0.31 eV and PBEsol by 0.29 eV), and by 1.1 at most, and had the right sign in 14 of the 14 of 0.2 eV or more. It missed 4 distances between lines of unlike elements by 0.34 eV on average, or 0.16% (HSE06 by 0.26 eV and PBEsol by 0.53 eV), and by 0.5 at most. That met our own marks. It had no case like this one, with such a species on this sort of substrate, so these values' errors may be larger. The scale of In and Sn is set in a metallic crystal, and carries over to other materials less well. On such scales r²SCAN's binding energies of gases were off from measurements by -0.1 to +0.1 eV for Sn, -1.2 to -0.3 eV for Ti, -1.1 to -0.3 eV for Cr, +0.3 to +0.4 eV for Fe and +0.2 to +0.9 eV for Co (at most 0.3%), and no other element was tested. A distance between such a line and another element's has that error too, and shifts between like compounds should be surer. On the molecules by which we chose the PAW files, r²SCAN's shifts differed on average from those of all-electron PySCF, whose whole core relaxes, by 0.04 eV for In (2%; 3 molecules; 0.08 eV in the final-state part alone), 0.05 eV for C (1%; 10 molecules; 0.03 eV in the final-state part alone), 0.03 eV for O (2%; 8 molecules; 0.05 eV in the final-state part alone) and 0.03 eV for Sn (1%; 5 molecules; 0.17 eV in the final-state part alone). In tests on a few insulators and semiconductors, a line moved by 0.03 eV on average and 0.16 at most with the holes twice as far apart, at the same coverage (21 holes, in PBEsol); by 0.03 eV on average and 0.10 at most with a thicker slab (9 holes, in PBEsol); by 0.01 eV on average and 0.08 at most with a finer k-mesh (15 holes, in PBEsol); by 0.03 eV on average and 0.13 at most with a cutoff of 600 eV and exact projectors (9 holes, in r²SCAN). Between our thin slabs of one compound, the distance of the substrate's own lines from each other varies by up to about 0.4 eV (0.7 in SrTiO₃). No shift of a surface species from a free molecule was checked against measurements, and such a one also has the error of the face's vacuum level. The lines are for this coverage, and include the field of the species in the other cells. In three PBEsol tests outside metals, a quarter of the coverage moved a line by 0.14 to 0.37 eV, or 14 to 27% of the species' change to the vacuum level. A line also depends on its structure: bonds 0.02 Å shorter moved one molecule's Hf 4f by 0.22 eV.", "doubts_on_the_structure": ["Each line's atom is described by its bonds in the structure that was used."], "substrate": {"about": "Its own lines are of a hole on one atom near the clean slab's middle, which is only 7 Å under its outermost atoms, moved by their initial-state shifts to the mean of that element's atoms there.", "binding_energy_eV": {"Sn 3d5/2": {"r²SCAN": 492.1, "HSE06": 492.29, "PBEsol": 491.76}, "O 1s": {"r²SCAN": 536.0, "HSE06": 536.03, "PBEsol": 535.94}}, "electronic_permittivity_in_the_slab's_middle_in_r²SCAN": 3.9, "change_of_the_vacuum_level_from_the_clean_face's_in_r²SCAN_eV": -0.25}, "lines": [{"line": "In 3d5/2", "atom": "In1", "which_is": "In in C2H6In, bonded to 2 C, and to 2 O of the surface", "atoms_like_it_with_itself": 1, "bond_lengths_ang": {"C": [2.15, 2.16], "surface O": [2.17, 2.25]}, "height_over_the_clean_face's_outermost_heavy_atom_ang": 1.2, "binding_energy_eV": {"r²SCAN": 449.87, "HSE06": 449.91, "PBEsol": 449.75}, "shifts": [{"from": "free InMe3's In bonded to 3 C", "eV": {"r²SCAN": -0.63, "HSE06": -0.58, "PBEsol": -0.75}, "initial-state_part_in_r²SCAN_eV": 0.44, "final-state_part_in_r²SCAN_eV": -1.07}], "in_r²SCAN": {"bader_charge_without_and_with_the_hole_e": [1.42, 1.82], "species'_gain_of_bader_electrons_with_the_hole": 0.22, "correction_for_the_hole's_images_already_included_eV": 3.31}}, {"line": "C 1s", "atom": "C2", "which_is": "C in C2H6In, bonded to 3 H and In", "atoms_like_it_with_itself": 2, "bond_lengths_ang": {"H": [1.09, 1.09, 1.09], "In": [2.15]}, "height_over_the_clean_face's_outermost_heavy_atom_ang": 2.2, "binding_energy_eV": {"r²SCAN": 288.77, "HSE06": 288.84, "PBEsol": 288.81}, "shifts": [{"from": "free InMe3's C bonded to 3 H and In", "eV": {"r²SCAN": -0.58, "HSE06": -0.55, "PBEsol": -0.66}, "initial-state_part_in_r²SCAN_eV": 0.42, "final-state_part_in_r²SCAN_eV": -1.0}], "in_r²SCAN": {"bader_charge_without_and_with_the_hole_e": [-0.43, -1.23], "species'_gain_of_bader_electrons_with_the_hole": 0.14, "range_of_the_like_atoms'_initial-state_shifts_from_this_one_eV": [0.0, 0.11], "correction_for_the_hole's_images_already_included_eV": 3.44}}, {"line": "O 1s", "atom": "O3", "which_is": "surface O bonded to H and Sn, and to In of the species", "atoms_like_it_with_itself": 1, "bond_lengths_ang": {"H": [0.97], "Sn": [2.08], "species In": [2.25]}, "hydrogen_bonds": ["donated to O, 2.27 Å from the H"], "height_over_the_clean_face's_outermost_heavy_atom_ang": 0.1, "binding_energy_eV": {"r²SCAN": 537.1, "HSE06": 537.12, "PBEsol": 536.98}, "shifts": [{"from": "the substrate's own line", "eV": {"r²SCAN": 1.1, "HSE06": 1.09, "PBEsol": 1.04}, "initial-state_part_in_r²SCAN_eV": 0.19, "final-state_part_in_r²SCAN_eV": 0.91}], "in_r²SCAN": {"bader_charge_without_and_with_the_hole_e": [-1.29, -0.82], "correction_for_the_hole's_images_already_included_eV": 3.12}}, {"line": "O 1s", "atom": "O4", "which_is": "surface O bonded to 2 Sn, and to In of the species", "atoms_like_it_with_itself": 1, "bond_lengths_ang": {"Sn": [2.04, 2.05], "species In": [2.17]}, "height_over_the_clean_face's_outermost_heavy_atom_ang": -0.7, "binding_energy_eV": {"r²SCAN": 535.82, "HSE06": 535.85, "PBEsol": 535.82}, "shifts": [{"from": "the substrate's own line", "eV": {"r²SCAN": -0.18, "HSE06": -0.19, "PBEsol": -0.12}, "initial-state_part_in_r²SCAN_eV": -0.24, "final-state_part_in_r²SCAN_eV": 0.06}], "in_r²SCAN": {"bader_charge_without_and_with_the_hole_e": [-1.28, -0.79], "correction_for_the_hole's_images_already_included_eV": 3.04}}], "agreement_of_the_functionals": {"shifts_whose_sign_they_agree_on": 4, "shifts_whose_sign_they_disagree_on": 0, "their_mean_span": "0.10 eV, or 17% of the shifts' mean size"}, "clean_face's_top_atoms'_binding_energies_in_r²SCAN_eV": ["O bonded to H and Sn, 0.0 Å deep: 536.67", "O bonded to H and 2 Sn, 0.7 Å deep: 537.29", "O bonded to 3 Sn, 1.8 Å deep: 536.32", "O bonded to 3 Sn, 2.2 Å deep: 536.01", "O bonded to 3 Sn, 3.3 Å deep: 536.24"], "structure": {"about": "In Å, with z along the outward normal. The atoms with lines are numbered, and the rest of the species and the slab's nearest atoms follow.", "cell_ang": [[11.709, 0.0, 0.0], [4.018, 10.997, 0.0], [0.0, 0.0, 28.0]], "atoms": ["In1 0.00 0.00 0.00", "C2 1.40 1.32 0.97", "O3 1.22 -1.54 -1.10", "O4 -0.57 0.84 -1.91", "H 2.42 1.00 0.82", "H 1.17 1.32 2.04", "H 1.28 2.33 0.59", "C -1.74 -0.87 0.92", "H -1.62 -0.76 2.00", "H -2.63 -0.31 0.62", "H -1.91 -1.92 0.69", "H 2.14 -1.32 -0.85", "Sn -1.91 0.02 -3.22", "Sn 0.67 1.81 -3.22", "Sn 1.30 -1.82 -3.16", "H -0.90 -3.34 -0.71", "H -2.67 -1.78 -1.44", "O -1.72 -3.40 -1.22", "H 2.61 1.88 -1.46", "O 3.63 0.35 -1.22", "O 2.10 2.61 -1.89", "O -0.68 0.98 -4.55", "H 4.46 0.64 -0.82", "O -3.17 -1.05 -1.89", "O -0.74 -1.68 -3.30", "O 1.86 0.14 -3.36", "O -3.12 1.67 -3.04", "O -0.48 3.52 -3.05", "O 3.37 -2.01 -3.04", "O 0.75 -3.84 -3.01", "H -3.46 -4.77 -0.83"]}, "run_times": ["the ground state of a slab in VASP, in PBEsol and then r²SCAN and then HSE06, with its answer to a field (188 atoms): 5,736 s on 16 vCPUs (AMD EPYC).", "a core hole of a slab in VASP, in PBEsol and then r²SCAN and then HSE06, 4 runs (188 atoms): 2,915 to 3,542 s each on 16 vCPUs (AMD EPYC, Intel Xeon)."]}